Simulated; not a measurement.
{"formula": "CuCr4TiSe8", "space_group": "F-43m", "property": "relaxed structure and formation energy", "method": {"name": "r²SCAN", "program": "dft", "known_error": "On magnetic metals in our tests, it missed measured formation enthalpies by 0.08 eV per atom and volumes by 2% on average. Its competing phases and elements may have used one too. Put on one zero, their energies agreed within 0.13 meV per atom in nine of ten, but about one magnetic run in fifty ended in another state."}, "notes": ["A learned potential took the relaxation's first steps, and DFT finished it. No distortion of lower symmetry was looked for, except any that an order of spins or orbitals brings, so the crystal may be unstable against one.", "The hull is built from a list of measured and predicted phases of these elements, in the same method. Most of those were relaxed by a learned potential and then loosely by DFT, which in a few left the potential's cell as it was.", "In our tests the cohesive energies of 22 transition metals missed by 0.4 eV per atom on average, and a compound carries its elements' errors in proportion.", "The states at the Fermi level are averaged over about 0.1 eV.", "A label such as Se1 counts that element's sites, in the structure's order.", "Our list of phases has no other structure of this formula, so none was compared.", "Without a U, r²SCAN can turn an insulating sulfide or selenide with moments into a metal, as r²SCAN did GaV₄S₈ in our tests, though most such metals had no gap in HSE06 either.", "r²SCAN can give a metal moments that are too large, or that the real one lacks, and can choose the wrong order."], "caution": "Some of these results are doubtful; see the notes after them.", "structure": {"cell": {"a": 10.553}, "sites": [["Cu", "4a", 0, 0, 0], ["Cr", "16e", 0.6283, 0.6283, 0.6283], ["Ti", "4c", 0.25, 0.25, 0.25], ["Se", "16e", 0.384, 0.384, 0.384], ["Se", "16e", 0.867, 0.867, 0.867]], "relaxed_in": "r²SCAN", "before_relaxation": {"source": "a calculated one from the Open Quantum Materials Database", "space_group": "F-43m", "cell": {"a": 10.58}, "sites": [["Cu", "4a", 0, 0, 0], ["Cr", "16e", 0.6284, 0.6284, 0.6284], ["Ti", "4c", 0.25, 0.25, 0.25], ["Se", "16e", 0.3843, 0.3843, 0.3843], ["Se", "16e", 0.8664, 0.8664, 0.8664]]}}, "values": {"formation_energy_eV_per_atom": -0.841, "energy_above_hull_meV_per_atom": 33, "cohesive_energy_eV_per_atom": 3.89, "band_gap_eV": 0.0, "states_at_fermi_level_per_eV_per_atom": 0.4, "unenhanced_sommerfeld_coefficient_mJ_per_K2_per_mol_of_atoms": 0.94, "density_g_per_cm3": 5.38, "volume_Å3_per_atom": 20.99, "magnetic_order": "ferromagnetic", "kind_of_order_is_decided_in_this_method": true, "net_moment_μB_per_formula_unit": 13.0, "dimensions_of_bonding": 3, "is_polar": false, "nearest_neighbours_Å": {"Cu–Se": 2.43, "Ti–Se": 2.45, "Cr–Se": 2.52}, "neighbours": {"Cu": "4 Se at 2.43 Å [CuSe₄ tetrahedron]", "Cr": "6 Se (3 at 2.52 and 3 at 2.58 Å) [CrSe₆ octahedron, angles 84 to 94°]", "Ti": "4 Se at 2.45 Å [TiSe₄ tetrahedron]", "Se1": "1 Ti at 2.45 Å and 3 Cr at 2.58 Å", "Se2": "1 Cu at 2.43 Å and 3 Cr at 2.52 Å"}, "shortest_distances_of_other_pairs_Å": {"Cr–Cr": 3.63}, "lowest_mixture_of_other_formulas": [{"formula": "Cr3Se4", "space_group": "C2/m", "share_of_atoms": 0.45, "formation_energy_eV_per_atom": -0.826, "structure_is_from": "the Materials Project"}, {"formula": "Cu3Cr4Ti2Se12", "space_group": "C2/c", "share_of_atoms": 0.45, "formation_energy_eV_per_atom": -0.856, "structure_is_from": "the Materials Project"}, {"formula": "CrTi4Se8", "space_group": "C2/m", "share_of_atoms": 0.093, "formation_energy_eV_per_atom": -1.256, "structure_is_from": "OQMD"}, {"formula": "Cu", "share_of_atoms": 0.007}], "energy_above_that_mixture_meV_per_atom": 33}, "notes_on_the_results": {"notes": ["Through its 4 Se, Cu shares corners with 12 Cr. Through its 6 Se, Cr shares edges with 6 Cr, and corners with 3 Cu and 3 Ti. Through its 4 Se, Ti shares corners with 12 Cr.", "The formation energy is relative to fcc Cu, antiferromagnetic bcc Cr, ω-Ti (lower in r²SCAN than its usual form) and trigonal Se.", "The Ti ions lie on a symmetry axis and, by a rough count from the net moment, may have their d level partly filled, and no run started from a Jahn–Teller distortion that alternates from ion to ion. So r²SCAN could have missed a gap that needs such a distortion, or an order of the orbitals or charges.", "Its Fermi level lies about 0.3 eV above a gap of about 0.4 eV, with 1 electron between them for every 14 atoms."]}, "run_times": {"relaxation_and_ground_state": ["The learned potential PET-OMat, first guess at the structure, which DFT may not use (14 atoms): 10 s on 4 vCPUs (Intel Xeon).", "r²SCAN single point, 3 runs (14 atoms): from 17 s (3×3×3 k-mesh, spin-polarised) to 28 s (6×6×6 k-mesh, spin-polarised, light settings) on 4 vCPUs (AMD EPYC), summing to 62 s.", "r²SCAN single point, 8 runs (spin-polarised): from 15 s (14 atoms, 7×7×7 k-mesh) to 2.5 min (28 atoms, 108 k-points, light settings) on 16 vCPUs (AMD EPYC), summing to 7.8 min.", "r²SCAN relaxation, 2 runs (spin-polarised): 19 s (14 atoms, 5×5×5 k-mesh, 6 steps) and 75 s (28 atoms, 64 k-points, 5 steps) on 16 vCPUs (AMD EPYC).", "r²SCAN single point (14 atoms, 6×6×6 k-mesh, spin-polarised, light settings): 76 s on 4 vCPUs (AMD EPYC).", "r²SCAN single point, 2 runs (28 atoms, 108 k-points, spin-polarised, light settings): 56 to 68 s each on 16 vCPUs (AMD EPYC).", "r²SCAN single point with band energies, 2 runs (14 atoms, 432 k-points, spin-polarised): 21 s (bands at 2 k-points) and 44 s (bands at 47 k-points) on 16 vCPUs (AMD EPYC).", "Together these used 3.5 vCPU-hours."]}}